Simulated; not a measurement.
{"title": "NH₃(g) + Cl* → NH₂* + HCl(g), at a surface Ga atom on GaN(11-20)", "sort": "exchange with a surface group", "process": "epitaxy on GaN from the vapour, or its doping, pretreatment or contamination", "equation": "NH₃(g) + Cl* → NH₂* + HCl(g)", "surface": "GaN(11-20): the unreconstructed a-plane. It is clean but for the reacting site. The site is two bonded surface atoms (Ga and N), of which the first bears Cl and the second H. The step takes place at the first of those two atoms. In the equation, * marks a group on the surface.", "molecules": ["ammonia"], "series": [{"series": "exchange with a surface group, as the reaction changes (crystal: GaN; face: (11-20); cover of the other sites: none; other atom's group: H; at a surface Ga atom)", "what_changes": "the reaction", "here": "NH₃(g) + Cl* → NH₂* + HCl(g)"}, {"series": "exchange with a surface group, as the face changes (reaction: NH₃(g) + Cl* → NH₂* + HCl(g); crystal: GaN; cover of the other sites: none; other atom's group: H; at a surface Ga atom)", "what_changes": "the face", "here": "(11-20)"}, {"series": "exchange with a surface group, as the crystal changes (reaction: NH₃(g) + Cl* → NH₂* + HCl(g); face: (11-20); cover of the other sites: none; other atom's group: H)", "what_changes": "the crystal", "here": "GaN, at a surface Ga atom"}], "method": {"slab": "The slab has 5 atomic layers, and was built at the bulk's r²SCAN+rVV10 lattice constants. Its lowest layer is held, as is the underside's ending of H. The top's reconstruction and cover were chosen, and weren't tested against others. For this record DFT relaxed all but the 32 held atoms of the slab's 98 (Ga₄₀N₄₀H₁₇Cl), in a periodic cell of 11.01 by 10.35 Å at 90° (1.14 nm²) that is 22.5 Å high. Any DFT that went into making the slab beforehand, as for its lattice constants, was done in our DFT code, another plane-wave PAW code.", "dft": "Plane-wave PAW DFT in VASP 6.6.1, with a cutoff of 500 eV, a 2×2 mesh of k-points shifted from Γ by 0.5 and 0.5 of a step, Gaussian smearing of 0.02 eV and a dipole correction. Each gas is one molecule in a box, at the same cutoff. The PAW datasets are VASP's Cl_h, Ga_d, H_GW and N_GW_new, whose projectors are applied in real space on slabs. Structures were converged on r²SCAN+rVV10's own forces, to 0.03 eV/Å unless a doubt says otherwise, by our optimiser, in which a learned potential only chooses the next point. Each energy is then a single point from a fresh start, with its total moment held at a whole number. Where a closed shell on a slab had orbitals that polarise easily, or a narrow gap, a start with opposed moments was tried too, and a triplet if that won, if the gap was narrow or, in r²SCAN+rVV10, if one atom had filled and empty levels close together. A molecule with a small gap was tried at other total moments. Other methods began from r²SCAN+rVV10's moments, and on a slab kept an open shell's total. The lowest state is given, and that search can miss a lower one. The values in HSE06-D3(BJ), rev-vdW-DF2 and RPBE are such single points on r²SCAN+rVV10's structures, and not those methods' own minima or saddles. RPBE has no dispersion term, so can put a state that dispersion binds, as it does a large adsorbed molecule, far too high. Short launches in RPBE start each run, seed its spins, and print the charges of r²SCAN+rVV10's orbitals, which they then hold still. Their energies and forces, of which VASP can warn, aren't used.", "search": "Paths were searched with the potential PET-MAD (PET-MAD-S 1.6, learned from r²SCAN without spin), with D3(BJ) added. From 1 choice of reacting atoms it relaxed 240 poses with the bonds half made, tried to climb from 28 of them to saddles, and drove the bonds from 30 other starts, and found 26 paths, repeats included. One of the lowest paths was then tried in DFT. A lower path, or another reaction altogether, may exist. Any barrier between the gas and the path's start wasn't searched for in DFT.", "zero_point_terms": "They are harmonic, from the vibrations of 10 atoms at and around the reacting bonds, with all the others held. Each is for r²SCAN+rVV10's own states, and needn't suit a method whose value is between others. DFT's are from central differences of 0.03 Å, which soften the turning of an X–H, so that a free H₂'s or HF's reads up to about 200i cm⁻¹. "}, "known_errors": ["This sort of step hasn't been checked against measurements. Where 17 of our saddles' energies from the gas were set against experiments, mostly for small molecules on silicon and metals, r²SCAN+rVV10 was off by 0.38 eV on average (70% of their mean size), and too low in 16. On the same structures the error was 0.30 eV (55%) in rev-vdW-DF2, 0.28 eV (51%) in RPBE. These checks, and any counts of repeated searches, are from calculations in our DFT code, another code. On our DFT code's structures for 81 cases, VASP's barriers and energies differed from that code's by a mean 0.016 eV in r²SCAN+rVV10 (1.4% of their mean size), by 0.009 eV or less in HSE06-D3(BJ) and RPBE (under 1%), and by 0.031 eV in rev-vdW-DF2 (3%). In the 38 quickest of 64 cases that were repeated whole, r²SCAN+rVV10's values differed by a median 0.013 eV (1%). But three of those searches ended with another path or site, and had values up to fourfold, or 1.5 eV, apart.", "In 94 random steps of this kind, a second search with two to four times the tries found a path more than 0.1 eV lower, or one with no barrier, in 6, where barriers averaged 1.0 eV. Six slower ones hadn't ended, and neither search can find a mechanism that wasn't among its routes.", "In our DFT code, a finer k-mesh moved barriers and reaction energies by under 0.01 eV on average (under 1%), and by 0.17 eV at most.", "Energies are electronic ones, extrapolated to no smearing, with no zero-point, thermal or entropy terms and no spin–orbit coupling. They hold for this slab and coverage, and the slab's size wasn't varied for this case."], "doubts": ["Some of these results are doubtful; see the notes after them."], "reacting_bonds": {"site_and_mechanism": "the molecule's H atom bonds to the surface group's Cl atom, and the rest of the molecule stays on the surface", "bonds_to_form": ["H100–Cl98"], "bonds_to_break": ["N99–H100"], "pairs_that_the_search_drew_together": ["N99–Ga10"], "bonds_free_to_break_or_stay": ["Ga10–Cl98"]}, "outcome": "No saddle was found. The atoms were dragged into the product's bonding, and fell out of it when they were let go. So as far as it was followed, the step needs only the rise to the products apart. The rest of the way to the gas wasn't calculated.", "values": [{"quantity": "rise with no saddle", "definition": "The energy of the products apart less that of the adsorbed complex. r²SCAN+rVV10 found no saddle on the way. The other methods didn't test for one.", "eV": {"r²SCAN+rVV10": 2.94, "HSE06-D3(BJ)": 2.96, "rev-vdW-DF2": 2.66, "RPBE": 2.15}, "agreement": "The slab's 3 methods with dispersion span 0.30 eV, or 10% of r²SCAN+rVV10's value.", "zero_point_term_to_add_eV": {"r²SCAN+rVV10": -0.21}}, {"quantity": "adsorption energy", "definition": "The energy of the adsorbed complex less that of the reactants apart. It's negative where the gas binds, before it reacts. Only places near the reacting sites were searched.", "eV": {"r²SCAN+rVV10": -2.0, "HSE06-D3(BJ)": -1.95, "rev-vdW-DF2": -1.82, "RPBE": -1.21}, "agreement": "The slab's 3 methods with dispersion agree on the sign, and span 0.18 eV, or 9% of r²SCAN+rVV10's value. RPBE, without dispersion, has the same sign as r²SCAN+rVV10.", "zero_point_term_to_add_eV": {"r²SCAN+rVV10": 0.14}}, {"quantity": "reaction energy", "definition": "The energy of the products apart less that of the reactants apart. It's negative where the step releases energy. The surface after was relaxed from this path's end, and may not be in its lowest form.", "eV": {"r²SCAN+rVV10": 0.94, "HSE06-D3(BJ)": 1.01, "rev-vdW-DF2": 0.84, "RPBE": 0.94}, "agreement": "The slab's 3 methods with dispersion agree on the sign, and span 0.17 eV, or 18% of r²SCAN+rVV10's value. RPBE, without dispersion, has the same sign as r²SCAN+rVV10.", "zero_point_term_to_add_eV": {"r²SCAN+rVV10": -0.08}}, {"quantity": "reaction energy to the lowest product found", "definition": "The same equation's energy, to the lowest product of a separate search over sites and conformers, which a learned potential proposed and DFT relaxed. No path to that product was calculated. This case's series take this value. In it Ga5 is bonded to N99, N4, N7 and N19; Ga10 is bonded to N12, N24 and N7; N99 is bonded to H102, H101 and Ga5.", "eV": {"r²SCAN+rVV10": 0.87, "HSE06-D3(BJ)": 0.9, "rev-vdW-DF2": 0.8, "RPBE": 0.85}, "agreement": "The slab's 3 methods with dispersion agree on the sign, and span 0.10 eV, or 11% of r²SCAN+rVV10's value. RPBE, without dispersion, has the same sign as r²SCAN+rVV10."}], "notes": ["HSE06-D3(BJ)'s exact exchange is on VASP's coarser grid (PRECFOCK = Fast). "], "states": {"about": "All of these are r²SCAN+rVV10's, unless a key names another method. An atom's number is its place in the cell, and a bonded neighbour is any atom within about 1.3 times the sum of the covalent radii, which at a saddle can be a mere contact. Energies count from the surface before the step, with any arriving gas far away. Stiff vibrations are the harmonic ones above 1300 cm⁻¹, of the atoms around the reacting bonds alone. A slab's gap and edges are those of the whole thin slab at its k-points, surface states and underside included, so they aren't the material's own. Those points omit Γ, so they can overstate even the slab's gap, and serve only to compare states. Where a molecule has no bound empty level, its LUMO is a state of its box. The dipole is the whole cell's, and is positive where its positive end is on top. Bader's charges are from VASP's smooth valence density, in basins that critic2 found, and in tests lay up to 0.23 e from those of our DFT code (about 6% of Si's, and 10% of H's). ", "in_order": [{"state": "the surface before the step", "is": "a minimum", "lengths_Å": {"Ga10–Cl98": 2.17}, "stiff_vibrations_per_cm": [3439], "bonded_neighbours_Å": {"Ga10": "N12 1.87, N24 1.97, N7 2.02, Cl98 2.17", "Cl98": "Ga10 2.17"}, "bader_charges_e": {"Ga10": 1.63, "Cl98": -0.63}, "gap_eV": {"r²SCAN+rVV10": 2.8, "HSE06-D3(BJ)": 3.69}, "band_edges_from_the_vacuum_eV": {"r²SCAN+rVV10": {"highest_filled": -6.31, "lowest_empty": -3.51}, "HSE06-D3(BJ)": {"highest_filled": -6.79, "lowest_empty": -3.11}}, "dipole_e_Å": -0.2}, {"state": "the arriving gas", "is": "a molecule of NH₃", "lengths_Å": {"N99–H100": 1.01}, "stiff_vibrations_per_cm": [1666, 1666, 3452, 3574, 3576], "bonded_neighbours_Å": {"N99": "H101 1.01, H102 1.01, H100 1.01", "H100": "N99 1.01"}, "bader_charges_e": {"N99": -1.25, "H100": 0.42}, "homo_lumo_gap_eV": {"r²SCAN+rVV10": 6.2, "HSE06-D3(BJ)": 6.75}}, {"state": "the adsorbed complex", "is": "a minimum off the path, the lowest that was found with the gas whole, which may lie at another site", "energy_eV": -2.0, "lengths_Å": {"N99–H100": 1.02, "N99–Ga14": 2.01, "H102–Ga14": 2.54}, "stiff_vibrations_per_cm": [1613, 1672, 3150, 3364, 3442, 3530], "bonded_neighbours_Å": {"Ga14": "N16 1.87, N11 1.90, N28 1.98, N99 2.01", "N99": "H100 1.02, H101 1.03, H102 1.04, Ga14 2.01", "H100": "N99 1.02", "H102": "N99 1.04"}, "bader_charges_e": {"Ga14": 1.63, "N99": -1.38, "H100": 0.48, "H102": 0.52, "sum over the atoms from the gas": 0.13}, "gap_eV": {"r²SCAN+rVV10": 2.86, "HSE06-D3(BJ)": 3.72}, "dipole_e_Å": 0.22, "other_bonds_since_the_reactants": "Ga14–N99 formed"}, {"state": "the path's start", "is": "a minimum", "energy_eV": -1.59, "lengths_Å": {"H100–Cl98": 5.13, "N99–H100": 1.02, "N99–Ga10": 3.94, "Ga10–Cl98": 2.19}, "other_bonds_since_the_reactants": "Ga13–N99 formed"}, {"state": "the path's end", "is": "no minimum, but the point to which the atoms were dragged", "energy_eV": -0.04, "lengths_Å": {"H100–Cl98": 1.53, "N99–H100": 1.45, "N99–Ga10": 2.99, "Ga10–Cl98": 2.38}, "other_bonds_since_the_reactants": "Ga13–N99 formed"}, {"state": "the surface after the step", "is": "a minimum", "lengths_Å": {"N99–Ga10": 3.43}, "stiff_vibrations_per_cm": [1546, 2961, 3419, 3521], "bonded_neighbours_Å": {"Ga10": "N12 1.81, N24 1.90, N7 1.93", "N99": "H102 1.02, H101 1.02, Ga13 1.91"}, "bader_charges_e": {"Ga10": 1.49, "N99": -1.41}, "gap_eV": {"r²SCAN+rVV10": 2.68, "HSE06-D3(BJ)": 3.54}, "band_edges_from_the_vacuum_eV": {"r²SCAN+rVV10": {"highest_filled": -5.66, "lowest_empty": -2.97}, "HSE06-D3(BJ)": {"highest_filled": -6.11, "lowest_empty": -2.57}}, "dipole_e_Å": 0.17, "other_bonds_since_the_reactants": "Ga13–N99 formed"}, {"state": "the leaving gas", "is": "a molecule of HCl", "lengths_Å": {"H100–Cl98": 1.28}, "stiff_vibrations_per_cm": [2971], "bonded_neighbours_Å": {"Cl98": "H100 1.28", "H100": "Cl98 1.28"}, "bader_charges_e": {"Cl98": -0.29, "H100": 0.29}, "homo_lumo_gap_eV": {"r²SCAN+rVV10": 7.8, "HSE06-D3(BJ)": 8.31}}]}, "structures": {"about": "Positions in Å of the reacting groups and the atoms that hold them, with the vacuum along +z. The slab is periodic in its plane, so two bonded atoms may be printed a cell apart. The minima and saddles are r²SCAN+rVV10's.", "the path's start": "N7 4.59 4.53 13.62; Ga10 6.46 5.30 13.76; N12 6.40 7.16 13.65; Ga13 4.68 7.86 13.62; N24 7.30 4.56 12.14; Cl98 7.06 4.58 15.74; N99 3.50 7.43 15.25; H100 3.53 8.30 15.79; H101 3.78 6.68 15.87; H102 2.52 7.30 14.93", "the surface after the step": "N7 4.61 4.52 13.64; Ga10 6.32 5.39 13.45; N12 6.41 7.18 13.67; Ga13 4.59 7.82 13.79; N24 7.32 4.55 12.08; N99 3.68 6.81 15.13; H101 2.70 7.07 15.15; H102 4.05 6.99 16.06"}, "notes_on_the_results": {"doubts": ["In the adsorbed complex, from which the rise with no saddle counts, the gas is bonded to Ga14 and not to the reacting site. It binds there by 2.00 eV in r²SCAN+rVV10, so much of that value may be its release, and not the reaction's own barrier.", "In its lowest product the fragment is on a neighbouring Ga atom, and the group's own site is bare, so the reaction energy includes any difference between those sites."]}, "run_times": ["relaxations with the learned potential PET-MAD and D3(BJ) (98 atoms): 35 s on 8 vCPUs (AMD EPYC).", "search for the step's paths with the learned potential PET-MAD and D3(BJ), 3 runs (102 atoms): 462 to 4,009 s each on 16 vCPUs (AMD EPYC, Intel Xeon).", "r²SCAN+rVV10 relaxation in VASP, with the learned potential PET-MAD choosing the steps, 7 runs (98 to 102 atoms): 669 to 3,352 s each on 32 vCPUs (AMD EPYC, Intel Xeon).", "r²SCAN+rVV10 single point in VASP, after a rough start in RPBE, 9 runs (98 to 102 atoms): 411 to 687 s each on 32 vCPUs (AMD EPYC, Intel Xeon).", "r²SCAN+rVV10 relaxation of a molecule in VASP, with the learned potential PET-MAD choosing the steps, 3 runs (2 to 4 atoms): 64 to 162 s each on 8 vCPUs (AMD EPYC, Intel Xeon).", "r²SCAN+rVV10 single point of a molecule in VASP, after a rough start in RPBE, 3 runs (2 to 4 atoms): 73 to 117 s each on 8 vCPUs (AMD EPYC, Intel Xeon).", "r²SCAN+rVV10 search for saddles and their ends in VASP, with the learned potential PET-MAD choosing the steps, 2 runs (102 atoms): 25,062 to 34,859 s each on 32 vCPUs (AMD EPYC).", "search for the lowest product with the learned potential PET-MAD and D3(BJ), 2 runs (102 atoms): 167 to 178 s each on 16 vCPUs (Intel Xeon).", "rev-vdW-DF2 single point of a molecule in VASP, after a rough start in RPBE, 3 runs (2 to 4 atoms): 38 to 45 s each on 8 vCPUs (AMD EPYC).", "RPBE single point of a molecule in VASP, after a rough start in RPBE, 3 runs (2 to 4 atoms): 20 to 24 s each on 8 vCPUs (AMD EPYC, Intel Xeon).", "HSE06-D3(BJ) single point of a molecule in VASP, after a rough start in RPBE, 3 runs (2 to 4 atoms): 23 to 28 s each on 8 vCPUs (AMD EPYC).", "rev-vdW-DF2 single point in VASP, after a rough start in RPBE, 6 runs (98 to 102 atoms): 352 to 527 s each on 32 vCPUs (AMD EPYC, Intel Xeon).", "RPBE single point in VASP, after a rough start in RPBE, 6 runs (98 to 102 atoms): 265 to 359 s each on 32 vCPUs (AMD EPYC, Intel Xeon).", "HSE06-D3(BJ) single point in VASP, after a rough start in RPBE, 6 runs (98 to 102 atoms): 2,554 to 4,846 s each on 32 vCPUs (AMD EPYC, Intel Xeon).", "r²SCAN+rVV10 force constants by finite differences in VASP, 5 runs (98 to 102 atoms): 6,286 to 12,851 s each on 32 vCPUs (AMD EPYC, Intel Xeon).", "r²SCAN+rVV10 force constants by finite differences in VASP, 3 runs (2 to 4 atoms): 285 to 715 s each on 8 vCPUs (AMD EPYC)."]}